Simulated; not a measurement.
{"formula": "La2MgS4", "space_group": "Pnma", "property": "relaxed structure and formation energy", "method": {"name": "r²SCAN+rVV10", "program": "dft"}, "notes": ["A learned potential took the relaxation's first steps, and DFT finished it. No distortion of lower symmetry was looked for, except any that an order of spins or orbitals brings, so the crystal may be unstable against one.", "The hull is built from a list of measured and predicted phases of these elements, in the same method. Most of those were relaxed by a learned potential and then loosely by DFT, which in a few left the potential's cell as it was.", "A label such as La1 counts that element's sites, in the structure's order.", "The relaxed crystal is itself among the listed phases, one from the Materials Project.", "The gap in r²SCAN+rVV10 is typically 20 to 30% too narrow, by our tests."], "structure": {"cell": {"a": 14.031, "b": 8.392, "c": 6.666}, "sites": [["La", "4a", 0, 0, 0], ["La", "4c", 0.2261, 0.25, 0.4835], ["Mg", "4c", 0.4014, 0.25, 0.9177], ["S", "4c", 0.062, 0.25, 0.7369], ["S", "4c", 0.4094, 0.25, 0.277], ["S", "8d", 0.1714, 0.5226, 0.2419]], "relaxed_in": "r²SCAN+rVV10", "before_relaxation": {"source": "a calculated one from the Materials Project", "space_group": "Pnma", "cell": {"a": 14.292, "b": 8.403, "c": 6.671}, "sites": [["La", "4a", 0, 0, 0], ["La", "4c", 0.2294, 0.25, 0.4977], ["Mg", "4c", 0.4073, 0.25, 0.9236], ["S", "4c", 0.0643, 0.25, 0.7401], ["S", "4c", 0.4068, 0.25, 0.2859], ["S", "8d", 0.1665, 0.5207, 0.2525]]}}, "values": {"formation_energy_eV_per_atom": -2.197, "energy_above_hull_meV_per_atom": 102, "cohesive_energy_eV_per_atom": 5.42, "band_gap_eV": 3.17, "gap_is_direct": true, "least_direct_gap_eV": 3.17, "density_g_per_cm3": 3.64, "volume_Å3_per_atom": 28.03, "magnetic_order": "none", "dimensions_of_bonding": 3, "is_polar": false, "nearest_neighbours_Å": {"Mg–S": 2.4, "La–S": 2.86}, "neighbours": {"La1": "6 S (4 at 2.87 and 2 at 2.90 Å) [LaS₆ octahedron, angles 82 to 98°]", "La2": "6 S at 2.86 to 2.95 Å [LaS₆ octahedron, angles 81 to 104°]", "Mg": "4 S (1 at 2.40, 2 at 2.46 and 1 at 2.48 Å) [MgS₄ tetrahedron, angles 100 to 120°]", "S1": "1 Mg at 2.48 Å and 3 La (1 at 2.86 and 2 at 2.87 Å)", "S2": "1 Mg at 2.40 Å and 3 La (2 at 2.87 and 1 at 2.92 Å)", "S3": "1 Mg at 2.46 Å and 3 La (2 at 2.90 and 1 at 2.95 Å)"}, "shortest_distances_of_other_pairs_Å": {"La–Mg": 3.75}, "lowest_mixture_of_other_formulas": [{"formula": "La2S3", "space_group": "Pnma", "share_of_atoms": 0.714, "formation_energy_eV_per_atom": -2.538, "structure_is_from": "the Materials Project"}, {"formula": "MgS", "space_group": "Fm-3m", "share_of_atoms": 0.286, "formation_energy_eV_per_atom": -1.699, "structure_is_from": "the Materials Project"}], "energy_above_that_mixture_meV_per_atom": 102}, "notes_on_the_results": {"notes": ["Through its 6 S, La1 shares edges with 4 La and 2 Mg, and corners with 4 La (La–S–La 118 to 127°) and 2 Mg. Through its 6 S, La2 shares edges with 2 La and 1 Mg, and corners with 8 La (La–S–La 118 to 135°) and 4 Mg. Through its 4 S, Mg shares edges with 3 La, and corners with 6 La.", "The formation energy is relative to double hcp La, hcp Mg and orthorhombic S₈.", "Another structure of this formula, one from the Materials Project in space group Pca2_1, lies 22 meV per atom below the crystal. That structure has a formation energy of −2.219 eV per atom and 24.3 Å³ per atom, and is listed with 56 atoms in its primitive cell. On its own mesh of k-points, that structure's gap is 1.9 eV in r²SCAN+rVV10.", "No moments survive from a start with parallel spins.", "The band gap is direct, at Γ."], "on_the_method": {"known_error": "On compounds with a large volume per atom in our tests, it missed measured formation enthalpies by 0.06 eV per atom and volumes by 1.7% on average. Its competing phases and elements may have used any of our builds. Put on one zero, their energies agreed within 0.13 meV per atom in nine of ten, but about one magnetic run in fifty ended in another state."}}, "run_times": {"relaxation_and_ground_state": ["The learned potential PET-MAD, first guess at the structure, which DFT may not use (28 atoms): 13 s on 4 vCPUs (AMD EPYC).", "r²SCAN+rVV10 single point, 2 runs (28 atoms): 15 s (48 k-points) and 17 s (18 k-points, spin-polarised) on 16 vCPUs (AMD EPYC).", "r²SCAN+rVV10 relaxation (28 atoms, 18 k-points, 5 steps): 19 s on 16 vCPUs (AMD EPYC).", "r²SCAN+rVV10 single point with band energies, 2 runs (28 atoms, 18 k-points): 20 s (bands at 32 k-points) and 28 s (bands at 80 k-points) on 16 vCPUs (AMD EPYC).", "Together these used 27 vCPU-minutes."]}}